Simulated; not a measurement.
{"formula": "C8H8N2Se", "space_group": "P2_1/c", "property": "band gap", "method": {"name": "HSE06, without phonons or spin–orbit coupling, but for the values that name the coupling", "program": "dft", "known_error": ""}, "notes": ["HSE06's band edges were sought on its k-mesh, at points where the ground state's bands lie at or near their edges, and where its own levels pointed to a narrower gap. So a place that symmetry doesn't fix is usually taken from those bands, and is only rough.", "Coordinates of k are in the reciprocal axes of the conventional cell."], "structure": {"cell": {"a": 9.849, "b": 5.831, "c": 15.737, "beta": 122.02}, "sites": [["C", "4e", 0.0052, 0.0965, 0.4068], ["C", "4e", 0.0553, 0.1798, 0.2032], ["C", "4e", 0.0938, 0.7263, 0.3819], ["C", "4e", 0.1234, 0.5693, 0.9356], ["C", "4e", 0.1443, 0.5479, 0.1766], ["C", "4e", 0.1731, 0.1551, 0.7315], ["C", "4e", 0.403, 0.5425, 0.3012], ["C", "4e", 0.4152, 0.1704, 0.3817], ["H", "4e", 0.0275, 0.2533, 0.4493], ["H", "4e", 0.0778, 0.0214, 0.2446], ["H", "4e", 0.1888, 0.6002, 0.4083], ["H", "4e", 0.2403, 0.5401, 1.0023], ["H", "4e", 0.313, 0.692, 0.6952], ["H", "4e", 0.3268, 0.0635, 0.3843], ["H", "4e", 0.4848, 0.0659, 0.3605], ["H", "4e", 0.4945, 0.2536, 0.9553], ["N", "4e", 0.2879, 0.6652, 0.2226], ["N", "4e", 0.332, 0.1487, 0.8094], ["Se", "4e", 0.3839, 0.1167, 0.1193]], "relaxed_in": "r²SCAN+rVV10", "starting_structure": "a measured one from the Crystallography Open Database"}, "values": {"band_gap_eV": 3.88, "gap_type": "indirect, but nearly direct", "valence_top_at": "near k = (0.17, 0, −0.5)", "conduction_bottom_at": "near k = (0.51, 0.27, −0.05)", "least_direct_gap_eV": 3.91, "least_direct_gap_at": "near k = (0.17, 0, −0.5)", "band_gap_with_spin_orbit_eV": 3.82}, "ground_state": {"method": "r²SCAN+rVV10", "program": "dft", "energy_above_hull_meV_per_atom": 157, "band_gap_eV": 3.2, "magnetic_order": "none"}, "notes_on_the_results": {"notes": ["The gap with spin–orbit coupling is HSE06's, less the 0.06 eV that the coupling takes from the gap in r²SCAN on this structure."]}, "run_times": {"this_property": ["HSE06 single point with band energies (76 atoms, 8 k-points, bands at 6 k-points): 64 s on 32 vCPUs (Intel Xeon).", "r²SCAN single point, 2 runs (76 atoms): 9 s (12 k-points) and 54 s (60 k-points) on 16 vCPUs (Intel Xeon).", "r²SCAN single point with band energies, 3 runs (76 atoms, 12 k-points): from 15 s (bands at 25 k-points) to 36 s (bands at 45 k-points) on 16 vCPUs (Intel Xeon), summing to 83 s.", "r²SCAN+SOC single point with band energies (76 atoms, 12 k-points, with a search for the band edges over many further k-points): 50 s on 16 vCPUs (Intel Xeon).", "Together these used 86 vCPU-minutes.", "Of these, the runs added for a study of the band edges with spin–orbit coupling (methods run: r²SCAN, r²SCAN+SOC) used 52 vCPU-minutes.", "A calculation may also rest on runs that weren't added for it."]}}